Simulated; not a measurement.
{"material": "monolayer MoSSe (S side down) on Ti(10-10)", "family": "contacts to monolayer semiconductors", "design": {"channel": "S-down-MoSSe", "contact": "Ti", "face": "(10-10)"}, "system": "monolayer MoSSe (S side down) on Ti(10-10)", "channel": "MoSSe (S side down)", "contact": "Ti", "contact_structure": "hcp", "contact_face": "(10-10)", "method": "One unstrained sheet on a slab of the contact, relaxed in r²SCAN+rVV10 by our DFT code, with 0.1 eV of Gaussian smearing, from a structure that the learned potential PET-MAD had chosen and relaxed. The free sheet's HSE06 band edges, with spin–orbit shifts from r²SCAN in VASP, are placed by the electrostatic potential at the sheet's innermost atoms. The values are the cells' weighted mean.", "check_against_measurements": {"summary": "Against published spectra of 18 monolayers on clean conductors (such as those of Bruix et al.), hole barriers were 0.20 eV off (root mean square, and 0.64 at worst), and the change from one channel to another 0.13 eV off, while three monolayer transistors' electron barriers (Xing et al. and Liu et al.) were 0.16 to 0.63 eV under the calculated ones. The change from one contact to another is much less sure: in those spectra it was 0.23 eV off, no better than predicting no change (0.20), and in devices, mostly of thicker flakes that were calculated as one sheet, it was 0.34 eV off against 0.42, a gain that rests on one laboratory's series, with only 5 of 14 large calculated changes measured at half their size or more. One more measured contact gave no result, as its relaxation didn't settle. A later comparison, with one spectrum each of MoSSe, WSSe, PtTe₂, phosphorene, arsenene and PbI₂ (such as that of Sakano et al.), was worse: their hole barriers were 0.38 eV off (0.73 for phosphorene), and a change of channel 0.41 eV, against 0.73 for predicting none. Beyond those, only the dichalcogenides of Mo and W, PtSe₂, InSe and GaSe were compared. The other properties, the metallic compounds and most of the other contacts weren't.", "properties": {"electron barrier": {"bar": "missed, with an error of 0.23 eV in a change of contact in spectra, against 0.20 for predicting no change, though it met the bar in devices and, over all the spectra, for a change of channel", "least_change_taken_as_resolved": "0.45 eV"}, "hole barrier": {"bar": "missed, with an error of 0.23 eV in a change of contact in spectra, against 0.20 for predicting no change, though it met the bar in devices and, over all the spectra, for a change of channel", "least_change_taken_as_resolved": "0.45 eV"}}, "failed": {"a barrier's change between two contacts, against spectra": "an error in a change of 0.23 eV, against a bar of 0.40 and 0.20 for predicting no change, though it beat that against devices"}}, "limits": "This is an ideal, clean and static contact to an undoped sheet, unlike a metal that is evaporated straight onto one. The free sheet's edges are moved rigidly, which leaves out the contact's screening of the gap and the mixing of their states. Barriers read from transistors can be far lower. Only pure Fe, Co and Ni have spin, and no charge density wave is looked for, though a contact's free top layer can relax into one. The sheet can shift one thin slab's work function by up to about 0.3 eV.", "notes": ["its edges are moved with the potential at its middle, so once carriers enter a band that lies on one side, the barriers can be off by about 0.3 eV"], "caution": "Some of these results are doubtful; see the notes after them.", "definitions": "The electron barrier is the sheet's conduction edge less the Fermi level, and the hole barrier the Fermi level less its valence edge. The spacing is between the two facing planes of atoms. The work of separation parts the two without letting either relax.", "free_sheet": {"structure": "Janus 2H", "lattice_A": [3.237, 3.237], "ionisation_energy_eV": 6.376, "electron_affinity_eV": 4.429}, "values": {"electron_barrier_eV": 1.005, "hole_barrier_eV": 0.942, "work_function_of_slab_underside_eV": 3.955, "vacuum_level_change_on_adding_sheet_eV": 0.539, "rigid_work_of_separation_J_per_m2": 3.878, "spacing_between_outer_planes_A": 1.443}, "cells": [{"contact_thickness": "8 planes", "contact_strains": [0.0161, -0.011], "area_A2": 108.87, "weight": 0.5, "values": {"electron_barrier_eV": 1.005, "hole_barrier_eV": 0.943, "work_function_of_slab_underside_eV": 3.946, "vacuum_level_change_on_adding_sheet_eV": 0.548, "rigid_work_of_separation_J_per_m2": 3.881, "spacing_between_outer_planes_A": 1.436}, "largest_force_eV_per_A": 0.038, "structure_from_learned_potential": {"cell_A": [[-9.71, 0.0, 0.0], [3.237, -11.212, 0.0], [0.0, 0.0, 27.478]], "symbols": ["Mo", "S", "Se", "Mo", "S", "Se", "Mo", "S", "Se", "Mo", "S", "Se", "Mo", "S", "Se", "Mo", "S", "Se", "Mo", "S", "Se", "Mo", "S", "Se", "Mo", "S", "Se", "Mo", "S", "Se", "Mo", "S", "Se", "Mo", "S", "Se", "Ti", "Ti", "Ti", "Ti", "Ti", "Ti", "Ti", "Ti", "Ti", "Ti", "Ti", "Ti", "Ti", "Ti", "Ti", "Ti", "Ti", "Ti", "Ti", "Ti", "Ti", "Ti", "Ti", "Ti", "Ti", "Ti", "Ti", "Ti", "Ti", "Ti", "Ti", "Ti", "Ti", "Ti", "Ti", "Ti", "Ti", "Ti", "Ti", "Ti", "Ti", "Ti", "Ti", "Ti", "Ti", "Ti", "Ti", "Ti", "Ti", "Ti", "Ti", "Ti", "Ti", "Ti", "Ti", "Ti", "Ti", "Ti", "Ti", "Ti", "Ti", "Ti", "Ti", "Ti"], "positions_A": [[-10.829, -12.452, 18.624], [-10.584, -10.568, 17.036], [-10.713, -10.455, 20.207], [-12.471, -9.795, 18.566], [-12.057, -7.897, 17.178], [-12.348, -7.731, 20.104], [-13.839, -6.755, 18.312], [-14.139, -4.81, 16.888], [-14.051, -4.988, 20.122], [-7.699, -12.231, 18.685], [-7.702, -10.437, 16.923], [-7.522, -10.382, 20.337], [-9.029, -9.366, 18.609], [-9.166, -7.567, 16.76], [-9.088, -7.554, 20.308], [-10.611, -6.623, 18.576], [-10.781, -4.838, 16.788], [-10.859, -4.835, 20.299], [-12.442, -3.949, 18.53], [-12.327, -2.056, 16.94], [-12.44, -2.136, 20.308], [-4.076, -12.284, 18.8], [-4.215, -10.483, 16.362], [-4.306, -10.428, 20.411], [-5.882, -9.906, 18.507], [-5.219, -7.565, 16.203], [-5.921, -7.712, 19.737], [-7.736, -6.551, 18.444], [-7.577, -4.543, 16.982], [-7.535, -4.803, 20.23], [-9.259, -3.899, 18.641], [-9.109, -1.805, 17.373], [-9.203, -2.004, 20.324], [-5.928, -3.761, 18.587], [-6.024, -1.914, 16.915], [-5.86, -2.108, 20.478], [-4.294, -1.263, 15.452], [0.262, -0.206, 15.496], [-2.935, -3.907, 15.39], [0.495, -3.222, 15.494], [-3.064, -6.849, 15.293], [1.585, -5.868, 15.201], [-2.232, -9.691, 15.374], [2.465, -8.468, 15.618], [0.629, -10.458, 14.718], [-4.72, -9.126, 14.391], [-1.773, -1.867, 14.284], [-6.955, -0.963, 14.572], [-0.908, -5.196, 14.271], [-6.048, -3.65, 15.184], [-0.187, -7.933, 14.459], [-5.557, -6.154, 14.301], [-4.855, 0.0, 12.884], [2.832, -9.811, 12.884], [-4.046, -2.803, 12.884], [0.405, -1.402, 12.884], [-3.237, -5.606, 12.884], [1.214, -4.204, 12.884], [-2.428, -8.409, 12.884], [2.023, -7.008, 12.884], [0.202, -9.11, 11.953], [-5.057, -7.708, 11.953], [-2.225, -0.701, 11.953], [-4.248, -10.511, 11.953], [-1.416, -3.504, 11.953], [-6.676, -2.102, 11.953], [-0.607, -6.307, 11.953], [-5.866, -4.905, 11.953], [-2.023, -9.811, 10.287], [2.428, -8.409, 10.287], [-4.45, -1.402, 10.287], [0.0, 0.0, 10.287], [-3.641, -4.204, 10.287], [0.809, -2.803, 10.287], [-2.832, -7.008, 10.287], [1.618, -5.606, 10.287], [-0.202, -7.708, 9.404], [-5.462, -6.307, 9.404], [0.607, -10.511, 9.404], [-4.653, -9.11, 9.404], [-1.821, -2.102, 9.404], [-7.08, -0.701, 9.404], [-1.012, -4.905, 9.404], [-6.271, -3.504, 9.404], [-2.428, -8.409, 7.843], [2.023, -7.008, 7.843], [-4.855, 0.0, 7.843], [2.832, -9.811, 7.843], [-4.046, -2.803, 7.843], [0.405, -1.402, 7.843], [-3.237, -5.606, 7.843], [1.214, -4.204, 7.843], [-0.607, -6.307, 7.0], [-5.866, -4.905, 7.0], [0.202, -9.11, 7.0], [-5.057, -7.708, 7.0], [-2.225, -0.701, 7.0], [-4.248, -10.511, 7.0], [-1.416, -3.504, 7.0], [-6.676, -2.102, 7.0]]}, "structure_after_dft": {"cell_A": [[-9.71, 0.0, 0.0], [3.237, -11.212, 0.0], [0.0, 0.0, 27.478]], "symbols": ["Mo", "S", "Se", "Mo", "S", "Se", "Mo", "S", "Se", "Mo", "S", "Se", "Mo", "S", "Se", "Mo", "S", "Se", "Mo", "S", "Se", "Mo", "S", "Se", "Mo", "S", "Se", "Mo", "S", "Se", "Mo", "S", "Se", "Mo", "S", "Se", "Ti", "Ti", "Ti", "Ti", "Ti", "Ti", "Ti", "Ti", "Ti", "Ti", "Ti", "Ti", "Ti", "Ti", "Ti", "Ti", "Ti", "Ti", "Ti", "Ti", "Ti", "Ti", "Ti", "Ti", "Ti", "Ti", "Ti", "Ti", "Ti", "Ti", "Ti", "Ti", "Ti", "Ti", "Ti", "Ti", "Ti", "Ti", "Ti", "Ti", "Ti", "Ti", "Ti", "Ti", "Ti", "Ti", "Ti", "Ti", "Ti", "Ti", "Ti", "Ti", "Ti", "Ti", "Ti", "Ti", "Ti", "Ti", "Ti", "Ti", "Ti", "Ti", "Ti", "Ti"], "positions_A": [[-10.826, -12.435, 18.648], [-10.604, -10.559, 16.982], [-10.75, -10.461, 20.234], [-12.465, -9.784, 18.576], [-12.17, -7.882, 17.227], [-12.432, -7.714, 20.135], [-14.008, -6.759, 18.346], [-14.225, -4.794, 16.881], [-14.087, -4.948, 20.132], [-7.667, -12.277, 18.707], [-7.704, -10.419, 16.96], [-7.547, -10.391, 20.309], [-9.09, -9.394, 18.609], [-9.259, -7.548, 16.746], [-9.115, -7.57, 20.294], [-10.654, -6.652, 18.596], [-10.836, -4.887, 16.799], [-10.884, -4.848, 20.287], [-12.455, -3.955, 18.529], [-12.327, -2.061, 16.947], [-12.453, -2.144, 20.308], [-4.185, -12.287, 18.781], [-4.279, -10.452, 16.274], [-4.397, -10.384, 20.316], [-6.02, -9.651, 18.481], [-5.256, -7.541, 16.17], [-5.981, -7.648, 19.933], [-7.704, -6.668, 18.435], [-7.636, -4.593, 17.014], [-7.581, -4.831, 20.181], [-9.307, -3.842, 18.637], [-9.147, -1.831, 17.314], [-9.205, -2.012, 20.382], [-5.954, -3.747, 18.573], [-6.09, -1.862, 16.872], [-5.9, -2.075, 20.425], [-4.281, -1.254, 15.436], [0.196, -0.23, 15.496], [-3.01, -3.94, 15.416], [0.481, -3.221, 15.458], [-3.049, -6.812, 15.317], [1.565, -5.831, 15.165], [-2.271, -9.643, 15.371], [2.391, -8.431, 15.64], [0.577, -10.396, 14.76], [-4.744, -9.085, 14.344], [-1.808, -1.898, 14.307], [-6.962, -0.917, 14.532], [-0.963, -5.084, 14.304], [-6.136, -3.63, 15.185], [-0.2, -7.859, 14.422], [-5.564, -6.12, 14.301], [-4.855, 0.0, 12.872], [2.832, -9.811, 12.872], [-4.046, -2.803, 12.872], [0.405, -1.402, 12.872], [-3.237, -5.606, 12.872], [1.214, -4.204, 12.872], [-2.428, -8.409, 12.872], [2.023, -7.008, 12.872], [0.202, -9.11, 11.946], [-5.057, -7.708, 11.946], [-2.225, -0.701, 11.946], [-4.248, -10.511, 11.946], [-1.416, -3.504, 11.946], [-6.676, -2.102, 11.946], [-0.607, -6.307, 11.946], [-5.866, -4.905, 11.946], [-2.023, -9.811, 10.327], [2.428, -8.409, 10.327], [-4.45, -1.402, 10.327], [0.0, 0.0, 10.327], [-3.641, -4.204, 10.327], [0.809, -2.803, 10.327], [-2.832, -7.008, 10.327], [1.618, -5.606, 10.327], [-0.202, -7.708, 9.426], [-5.462, -6.307, 9.426], [0.607, -10.511, 9.426], [-4.653, -9.11, 9.426], [-1.821, -2.102, 9.426], [-7.08, -0.701, 9.426], [-1.012, -4.905, 9.426], [-6.271, -3.504, 9.426], [-2.428, -8.409, 7.842], [2.023, -7.008, 7.842], [-4.855, 0.0, 7.842], [2.832, -9.811, 7.842], [-4.046, -2.803, 7.842], [0.405, -1.402, 7.842], [-3.237, -5.606, 7.842], [1.214, -4.204, 7.842], [-0.607, -6.307, 6.999], [-5.866, -4.905, 6.999], [0.202, -9.11, 6.999], [-5.057, -7.708, 6.999], [-2.225, -0.701, 6.999], [-4.248, -10.511, 6.999], [-1.416, -3.504, 6.999], [-6.676, -2.102, 6.999]]}}, {"contact_thickness": "10 planes", "contact_strains": [0.0161, -0.011], "area_A2": 108.87, "weight": 0.5, "values": {"electron_barrier_eV": 1.006, "hole_barrier_eV": 0.941, "work_function_of_slab_underside_eV": 3.965, "vacuum_level_change_on_adding_sheet_eV": 0.53, "rigid_work_of_separation_J_per_m2": 3.874, "spacing_between_outer_planes_A": 1.449}, "largest_force_eV_per_A": 0.023, "structure_from_learned_potential": {"cell_A": [[-9.71, 0.0, 0.0], [3.237, -11.212, 0.0], [0.0, 0.0, 29.985]], "symbols": ["Mo", "S", "Se", "Mo", "S", "Se", "Mo", "S", "Se", "Mo", "S", "Se", "Mo", "S", "Se", "Mo", "S", "Se", "Mo", "S", "Se", "Mo", "S", "Se", "Mo", "S", "Se", "Mo", "S", "Se", "Mo", "S", "Se", "Mo", "S", "Se", "Ti", "Ti", "Ti", "Ti", "Ti", "Ti", "Ti", "Ti", "Ti", "Ti", "Ti", "Ti", "Ti", "Ti", "Ti", "Ti", "Ti", "Ti", "Ti", "Ti", "Ti", "Ti", "Ti", "Ti", "Ti", "Ti", "Ti", "Ti", "Ti", "Ti", "Ti", "Ti", "Ti", "Ti", "Ti", "Ti", "Ti", "Ti", "Ti", "Ti", "Ti", "Ti", "Ti", "Ti", "Ti", "Ti", "Ti", "Ti", "Ti", "Ti", "Ti", "Ti", "Ti", "Ti", "Ti", "Ti", "Ti", "Ti", "Ti", "Ti", "Ti", "Ti", "Ti", "Ti", "Ti", "Ti", "Ti", "Ti", "Ti", "Ti", "Ti", "Ti", "Ti", "Ti", "Ti", "Ti", "Ti", "Ti", "Ti", "Ti"], "positions_A": [[-8.737, -16.912, 21.052], [-8.018, -14.589, 18.75], [-8.766, -14.723, 22.288], [-10.583, -13.565, 20.976], [-10.39, -11.563, 19.496], [-10.383, -11.825, 22.778], [-12.093, -10.959, 21.157], [-11.958, -8.864, 19.905], [-12.01, -9.019, 22.808], [-5.566, -16.774, 21.128], [-5.172, -14.895, 19.729], [-5.46, -14.73, 22.675], [-6.96, -13.767, 20.877], [-7.266, -11.825, 19.48], [-7.192, -11.99, 22.685], [-8.788, -10.775, 21.14], [-8.85, -8.979, 19.433], [-8.737, -9.087, 22.985], [-10.145, -8.039, 21.269], [-10.276, -6.31, 19.03], [-10.373, -6.223, 22.938], [-2.148, -16.41, 21.175], [-2.299, -14.654, 19.326], [-2.205, -14.582, 22.86], [-3.727, -13.632, 21.134], [-3.896, -11.892, 19.302], [-3.982, -11.844, 22.854], [-5.568, -10.978, 21.083], [-5.452, -9.092, 19.475], [-5.564, -9.144, 22.84], [-7.196, -8.264, 21.163], [-6.945, -6.388, 19.599], [-7.065, -6.277, 22.768], [-4.067, -8.03, 21.207], [-4.077, -6.239, 19.461], [-3.878, -6.214, 22.898], [-4.617, -1.722, 17.809], [0.686, 0.256, 17.944], [-3.58, -4.265, 18.163], [0.594, -2.677, 17.812], [-2.565, -7.237, 18.077], [1.404, -5.503, 17.948], [-2.368, -10.261, 18.033], [2.576, -8.283, 18.0], [0.695, -10.642, 17.568], [-4.613, -8.892, 16.842], [-1.931, -1.95, 16.875], [-7.004, -1.018, 16.798], [-1.064, -4.975, 16.966], [-6.235, -3.795, 16.996], [-0.081, -7.969, 17.149], [-5.418, -6.295, 17.283], [-4.855, 0.0, 15.44], [2.832, -9.811, 15.44], [-4.046, -2.803, 15.44], [0.405, -1.402, 15.44], [-3.237, -5.606, 15.44], [1.214, -4.204, 15.44], [-2.428, -8.409, 15.44], [2.023, -7.008, 15.44], [0.202, -9.11, 14.496], [-5.057, -7.708, 14.496], [-2.225, -0.701, 14.496], [-4.248, -10.511, 14.496], [-1.416, -3.504, 14.496], [-6.676, -2.102, 14.496], [-0.607, -6.307, 14.496], [-5.866, -4.905, 14.496], [-2.023, -9.811, 12.849], [2.428, -8.409, 12.849], [-4.45, -1.402, 12.849], [0.0, 0.0, 12.849], [-3.641, -4.204, 12.849], [0.809, -2.803, 12.849], [-2.832, -7.008, 12.849], [1.618, -5.606, 12.849], [-0.202, -7.708, 11.961], [-5.462, -6.307, 11.961], [0.607, -10.511, 11.961], [-4.653, -9.11, 11.961], [-1.821, -2.102, 11.961], [-7.08, -0.701, 11.961], [-1.012, -4.905, 11.961], [-6.271, -3.504, 11.961], [-2.428, -8.409, 10.277], [2.023, -7.008, 10.277], [-4.855, 0.0, 10.277], [2.832, -9.811, 10.277], [-4.046, -2.803, 10.277], [0.405, -1.402, 10.277], [-3.237, -5.606, 10.277], [1.214, -4.204, 10.277], [-0.607, -6.307, 9.407], [-5.866, -4.905, 9.407], [0.202, -9.11, 9.407], [-5.057, -7.708, 9.407], [-2.225, -0.701, 9.407], [-4.248, -10.511, 9.407], [-1.416, -3.504, 9.407], [-6.676, -2.102, 9.407], [-2.832, -7.008, 7.838], [1.618, -5.606, 7.838], [-2.023, -9.811, 7.838], [2.428, -8.409, 7.838], [-4.45, -1.402, 7.838], [0.0, 0.0, 7.838], [-3.641, -4.204, 7.838], [0.809, -2.803, 7.838], [-1.012, -4.905, 7.0], [-6.271, -3.504, 7.0], [-0.202, -7.708, 7.0], [-5.462, -6.307, 7.0], [0.607, -10.511, 7.0], [-4.653, -9.11, 7.0], [-1.821, -2.102, 7.0], [-7.08, -0.701, 7.0]]}, "structure_after_dft": {"cell_A": [[-9.71, 0.0, 0.0], [3.237, -11.212, 0.0], [0.0, 0.0, 29.985]], "symbols": ["Mo", "S", "Se", "Mo", "S", "Se", "Mo", "S", "Se", "Mo", "S", "Se", "Mo", "S", "Se", "Mo", "S", "Se", "Mo", "S", "Se", "Mo", "S", "Se", "Mo", "S", "Se", "Mo", "S", "Se", "Mo", "S", "Se", "Mo", "S", "Se", "Ti", "Ti", "Ti", "Ti", "Ti", "Ti", "Ti", "Ti", "Ti", "Ti", "Ti", "Ti", "Ti", "Ti", "Ti", "Ti", "Ti", "Ti", "Ti", "Ti", "Ti", "Ti", "Ti", "Ti", "Ti", "Ti", "Ti", "Ti", "Ti", "Ti", "Ti", "Ti", "Ti", "Ti", "Ti", "Ti", "Ti", "Ti", "Ti", "Ti", "Ti", "Ti", "Ti", "Ti", "Ti", "Ti", "Ti", "Ti", "Ti", "Ti", "Ti", "Ti", "Ti", "Ti", "Ti", "Ti", "Ti", "Ti", "Ti", "Ti", "Ti", "Ti", "Ti", "Ti", "Ti", "Ti", "Ti", "Ti", "Ti", "Ti", "Ti", "Ti", "Ti", "Ti", "Ti", "Ti", "Ti", "Ti", "Ti", "Ti"], "positions_A": [[-8.86, -16.631, 21.014], [-8.081, -14.55, 18.696], [-8.818, -14.65, 22.491], [-10.528, -13.688, 20.968], [-10.47, -11.604, 19.55], [-10.42, -11.838, 22.707], [-12.146, -10.841, 21.163], [-11.983, -8.829, 19.839], [-12.04, -9.016, 22.91], [-5.589, -16.795, 21.104], [-5.303, -14.886, 19.761], [-5.559, -14.72, 22.662], [-7.154, -13.771, 20.882], [-7.347, -11.805, 19.418], [-7.209, -11.954, 22.666], [-8.786, -10.757, 21.103], [-8.923, -8.872, 19.405], [-8.737, -9.083, 22.955], [-10.257, -8.08, 21.311], [-10.344, -6.259, 18.795], [-10.473, -6.174, 22.842], [-2.227, -16.4, 21.144], [-2.375, -14.565, 19.284], [-2.243, -14.575, 22.823], [-3.78, -13.65, 21.123], [-3.955, -11.895, 19.327], [-4.007, -11.852, 22.817], [-5.576, -10.961, 21.062], [-5.453, -9.068, 19.479], [-5.578, -9.148, 22.836], [-7.19, -8.227, 21.176], [-6.964, -6.356, 19.508], [-7.117, -6.256, 22.768], [-4.027, -8.071, 21.237], [-4.062, -6.192, 19.487], [-3.909, -6.183, 22.836], [-4.513, -1.62, 17.694], [0.63, 0.258, 17.948], [-3.673, -4.217, 18.124], [0.613, -2.632, 17.823], [-2.64, -7.23, 18.016], [1.371, -5.437, 17.894], [-2.342, -10.214, 17.978], [2.594, -8.268, 17.959], [0.746, -10.643, 17.73], [-4.643, -8.909, 16.836], [-1.924, -1.908, 16.835], [-7.03, -0.864, 16.83], [-1.102, -4.888, 16.874], [-6.27, -3.657, 16.954], [-0.084, -7.941, 17.062], [-5.495, -6.19, 17.31], [-4.855, 0.0, 15.402], [2.832, -9.811, 15.402], [-4.046, -2.803, 15.402], [0.405, -1.402, 15.402], [-3.237, -5.606, 15.402], [1.214, -4.204, 15.402], [-2.428, -8.409, 15.402], [2.023, -7.008, 15.402], [0.202, -9.11, 14.484], [-5.057, -7.708, 14.484], [-2.225, -0.701, 14.484], [-4.248, -10.511, 14.484], [-1.416, -3.504, 14.484], [-6.676, -2.102, 14.484], [-0.607, -6.307, 14.484], [-5.866, -4.905, 14.484], [-2.023, -9.811, 12.844], [2.428, -8.409, 12.844], [-4.45, -1.402, 12.844], [0.0, 0.0, 12.844], [-3.641, -4.204, 12.844], [0.809, -2.803, 12.844], [-2.832, -7.008, 12.844], [1.618, -5.606, 12.844], [-0.202, -7.708, 11.967], [-5.462, -6.307, 11.967], [0.607, -10.511, 11.967], [-4.653, -9.11, 11.967], [-1.821, -2.102, 11.967], [-7.08, -0.701, 11.967], [-1.012, -4.905, 11.967], [-6.271, -3.504, 11.967], [-2.428, -8.409, 10.31], [2.023, -7.008, 10.31], [-4.855, 0.0, 10.31], [2.832, -9.811, 10.31], [-4.046, -2.803, 10.31], [0.405, -1.402, 10.31], [-3.237, -5.606, 10.31], [1.214, -4.204, 10.31], [-0.607, -6.307, 9.43], [-5.866, -4.905, 9.43], [0.202, -9.11, 9.43], [-5.057, -7.708, 9.43], [-2.225, -0.701, 9.43], [-4.248, -10.511, 9.43], [-1.416, -3.504, 9.43], [-6.676, -2.102, 9.43], [-2.832, -7.008, 7.828], [1.618, -5.606, 7.828], [-2.023, -9.811, 7.828], [2.428, -8.409, 7.828], [-4.45, -1.402, 7.828], [0.0, 0.0, 7.828], [-3.641, -4.204, 7.828], [0.809, -2.803, 7.828], [-1.012, -4.905, 6.998], [-6.271, -3.504, 6.998], [-0.202, -7.708, 6.998], [-5.462, -6.307, 6.998], [0.607, -10.511, 6.998], [-4.653, -9.11, 6.998], [-1.821, -2.102, 6.998], [-7.08, -0.701, 6.998]]}}], "notes_on_the_results": {"notes": ["in the first cell, the contact's top atoms have rearranged, by up to 0.69 Å over the learned potential's relaxation and DFT's, while the slab's underside was held flat, so the barriers and the step in the vacuum level include any change that this makes in the contact", "in the first cell, the atoms of the sheet's lowest plane lie from 0.76 to 1.90 Å over the contact's top plane, and the barriers are means over places that differ by up to 0.45 eV", "in the second cell, the contact's top atoms have rearranged, by up to 0.70 Å over the learned potential's relaxation and DFT's, while the slab's underside was held flat, so the barriers and the step in the vacuum level include any change that this makes in the contact", "in the second cell, the atoms of the sheet's lowest plane lie from 0.77 to 1.91 Å over the contact's top plane, and the barriers are means over places that differ by up to 0.45 eV", "the sheet is polar, so its ionisation energy and affinity are those of the side that faces the contact; on the free sheet's far side the vacuum level differs from that side's by −0.74 eV, in r²SCAN", "a bond in the sheet has changed by over 10%, so the barriers only say where the free sheet's edges would lie"]}, "run_times": ["starting structure from the learned potential PET-MAD, 2 runs (100 to 116 atoms): 130 to 149 s each on 16 vCPUs (AMD EPYC).", "r²SCAN+rVV10 relaxation in our DFT code, 2 runs (100 to 116 atoms): 920 to 1,689 s each on 60 vCPUs (Intel Xeon).", "r²SCAN+rVV10 single point in our DFT code, 2 runs (100 to 116 atoms): 199 to 298 s each on 60 vCPUs (AMD EPYC, Intel Xeon).", "r²SCAN+rVV10 single points on the whole and its two parts in our DFT code, 2 runs (100 to 116 atoms): 182 to 415 s each on 60 vCPUs (AMD EPYC, Intel Xeon)."]}